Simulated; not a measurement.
{"formula": "Ag2Al2Se3S", "space_group": "C2", "property": "point defect", "of": {"defect": "Mg on Al's site"}, "method": {"name": "r²SCAN supercell at one k-point, searched from several starting structures in PBEsol, corrected for its size, and set against HSE06's band edges", "program": "VASP 6.6.1, with our DFT code for the band edges and the permittivity, and pydefect 0.10.1 for the correction", "known_error": "Twenty-four acceptors' levels were 0.26 eV from measured ones on average, and mostly too deep; formation energies were 0.5 eV off for Schottky and Frenkel pairs, nearly all in halides, and a like calculation of neutral oxygen vacancies was 0.8 eV off."}, "notes": ["Charges from +1 to −1 were calculated, in a supercell of 48 atoms whose images lie 10.9 Å apart. There, at one mean-value k-point, away from Γ, VASP relaxed eight defect structures with PBEsol, and then, with r²SCAN, the best at each charge that the defect held. A relaxation stops, often at its first step in the second functional, once it is predicted to gain under 4 meV more in the first or 8 meV in the second, and that gain is counted. One that runs out of steps may have up to 50 meV left. The size correction (after Kumagai and Oba) uses a static permittivity of 8.0 to 8.5 by axis.", "The remaining notes are on the crystal's structure and ground state.", "r²SCAN puts Cu's and Ag's filled d levels too high, so such a compound's gap is typically 0.6 to 1.1 eV too narrow, and can close."], "caution": "Some of these results are doubtful; see the notes after them.", "values": {"host_band_gap_eV": 2.5, "stable_charges": [0, -1], "transition_levels": [{"charges": "0/-1", "above_valence_band_eV": 0.2, "below_conduction_band_eV": 2.3, "kind": "probably a shallow acceptor"}], "formation_energy_with_fermi_level_at_valence_band_top_eV": {"0": 1.3, "-1": 1.5}, "formation_energy_with_fermi_level_in_mid_gap_eV": 0.25, "growth_for_these_energies": {"favours_the_defect": "most", "chemical_potentials_from_elements_at_0_K_eV": {"Mg": -2.97, "Al": -2.7}, "in_equilibrium_with": ["solid AgAlS₂ from the Materials Project", "solid AgAlSe₂ from the Materials Project", "solid AgSe₂ (structure by analogy)", "solid MgS from the Materials Project", "solid Ag₉AlSe₆ from the Materials Project"]}, "unpaired_electrons": {"0": 1, "-1": 0}}, "structure": {"cell": {"a": 12.223, "b": 5.982, "c": 5.883, "beta": 118.28}, "sites": [["Ag", "4c", 0.1158, 0, 0.8415], ["Al", "4c", 0.1233, 0.489, 0.3775], ["Se", "2a", 0, 0.7069, 0], ["Se", "4c", 0.2539, 0.7348, 0.7204], ["S", "2b", 0, 0.296, 0.5]], "relaxed_in": "r²SCAN", "starting_structure": "a calculated one from the Open Quantum Materials Database"}, "ground_state": {"method": "r²SCAN", "program": "our DFT code", "energy_above_hull_meV_per_atom": 3, "magnetic_order": "none"}, "notes_on_the_results": {"notes": ["Aligned by the mean electrostatic potential, HSE06's valence-band top lies 0.45 eV below r²SCAN's, and its conduction-band bottom 0.11 eV above r²SCAN's, whose gap is 1.94 eV with the supercell's settings. Unless it is said below, a deep level stays put while those edges move, so its depth changes by that edge's shift.", "At a charge of 0 the hole has a wide orbital made of the band's own states, so that hole's energy is counted from the valence-band top, and moves with it from r²SCAN to HSE06.", "At a charge of −1, it has 1 S at 2.41 Å and 3 Se at 2.52 Å, where Al had 1 S at 2.27 Å and 3 Se at 2.39 Å. At a charge of 0, with one unpaired electron, it has 1 S at 2.41 Å and 3 Se at 2.54 Å, where Al had 1 S at 2.27 Å and 3 Se at 2.39 Å.", "These energies put the crystal 3 meV per atom above its competing phases of other formulas, which is within the functional's error, so it is taken as level with them, which narrows the chemical potentials' range or fixes them.", "The following capture's numbers are only for information, and aren't settled, since a carrier has a wide orbital, which so small a cell confines. At a charge of 0 the defect can capture an electron from the conduction-band bottom, which frees 2.30 eV. The atoms then move, by 1.4 amu^½ Å in mass-weighted distance, and give 0.09 eV to phonons, so the emission peaks at 2.21 eV. Of that relaxation, 0.07 eV is the correction for the cell's size, mostly for the ions' polarisation beyond it. The motion and its forces are only those within the cell. They relax too little within the cell for the phonons' energy to be told from noise, but by a classical estimate the band is 0.16 eV wide at half its height at 300 K. As it came, that energy is 28 meV, for a Huang–Rhys factor of 3.2, which is only for information. The two states' parabolas cross 13.6 eV up, which is the classical barrier to capture without light. Any error in HSE06's gap passes into these energies.", "At a charge of +1 at least one starting structure didn't settle, or rearranged the whole cell, and is left out.", "These further numbers aren't settled. At a charge of 0 the search for a trapped hole found one that is bound by 0.55 eV, but only 21% of it lies on its leading atom. The distortion that traps the hole costs 0.16 eV, so that its light would peak at 1.79 eV.", "With the Fermi level at the valence-band top, the formation energy is 1.45 eV at a charge of +1. By these runs that charge is never stable, and in a larger cell the defect may not keep it.", "With the Fermi level less than 1.00 eV below the conduction-band bottom its energy is below zero, so it would form until it had pushed the Fermi level back.", "The level (0/−1) is probably shallow, since nearly all of its depth is the correction for the cell's size. Only the nearest neighbours are listed, so longer bonds may be left out. HSE06 often makes so wide a gap too narrow, by a few tenths of an eV or, in the widest, by over 2 eV, so levels may lie further from one edge or both than is given, and one just inside the true gap may be missed. The edges' error also passes into the formation energies of charged states, and of those with a shallow or localised carrier."]}, "run_times": {"this_property": ["Our DFT code, r²SCAN single point (8 atoms, 60 k-points): 11 s on 4 vCPUs (AMD EPYC).", "Our DFT code, HSE06 single point with band energies (8 atoms, 60 k-points, bands at 3 k-points): 76 s on 16 vCPUs (AMD EPYC).", "Our DFT code, r²SCAN single point with band energies (8 atoms, 5×5×5 k-mesh, bands at 4 k-points): 15 s on 4 vCPUs (AMD EPYC).", "Our DFT code, r²SCAN DFPT Γ-point phonons, permittivity and Born charges with their ground state (8 atoms, 75 k-points, further k-points of its own for the field's response): 47 s on 16 vCPUs (AMD EPYC).", "pydefect, finite-size charge corrections, 16 runs: 2 to 3 s each on 4 vCPUs (AMD EPYC), summing to 44 s.", "Its runs, timed or not, include those on the perfect crystal, and any on an element, but not those behind its hull of competing phases."]}}